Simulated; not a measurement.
{"formula": "Zr2I3Br3", "space_group": "P-62m", "property": "effective masses", "method": {"name": "r²SCAN+rVV10 without spin–orbit coupling or phonons, as the bare bands' conductivity masses, averaged over each edge's carriers at 300 K", "program": "The DFT code and BoltzTraP2 26.3.1"}, "notes": ["A carrier's mass is the harmonic mean over directions.", "The distance to the next band is the least at one k-point, among the states within 0.1 eV of the edge."], "caution": "Some of these results are doubtful; see the notes after them.", "values": {"electron_mass_mₑ": 1.4, "electron_masses_by_direction_mₑ": {"in the ab plane": 1.1, "along c": 3.3}, "electron_density_of_states_mass_mₑ": 3.1, "effective_density_of_conduction_states_at_300_K_per_cm3": 1.4e+20, "conduction_bottom_at": "M", "distance_to_the_next_conduction_band_eV": 0.19, "hole_mass_mₑ": 0.31, "hole_masses_by_direction_mₑ": {"in the ab plane": 8.1, "along c": 0.11}, "hole_density_of_states_mass_mₑ": 2.8, "effective_density_of_valence_states_at_300_K_per_cm3": 1.1e+20, "valence_top_at": "H", "distance_to_the_next_valence_band_eV": 2.29}, "structure": {"cell": {"a": 7.131, "c": 6.423}, "sites": [["Zr", "2e", 0, 0, 0.2672], ["I", "3f", 0.3327, 0, 0], ["Br", "3g", 0.6873, 0, 0.5]], "relaxed_in": "r²SCAN+rVV10", "starting_structure": "a calculated one from the Open Quantum Materials Database"}, "ground_state": {"method": "r²SCAN+rVV10", "program": "dft", "energy_above_hull_meV_per_atom": 9, "magnetic_order": "none"}, "notes_on_the_results": {"notes": ["The gap of these bands, 0.29 eV, is well under HSE06's with spin–orbit coupling, 0.84, so a light band's mass is probably too light.", "The remaining notes are on the crystal's structure and ground state.", "In r²SCAN+rVV10, a gap as narrow as this crystal's is often half the real one, or less."], "on_the_method": {"known_error": "These bands' gap is far from HSE06's, which our tests don't cover, and a light band's mass can then be off by a factor of two or more."}}, "run_times": {"this_property": ["r²SCAN+rVV10 single point with band energies (8 atoms, 5×5×5 k-mesh, bands at 28 k-points): 16 s on 4 vCPUs (AMD EPYC).", "r²SCAN+rVV10 single point with band energies, 5 runs (8 atoms, 5×5×5 k-mesh): from 9 s (bands at 238 k-points) to 26 s (bands at 320 k-points) on 16 vCPUs (AMD EPYC), summing to 76 s.", "BoltzTraP2, band interpolation and Boltzmann transport (8 atoms, 5 bands, 615 irreducible k-points): 24 s on 4 vCPUs (AMD EPYC).", "Together these used 23 vCPU-minutes."]}}